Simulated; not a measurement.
{"formula": "Ba3Te4O11", "space_group": "P-1", "property": "Bader charges", "method": {"name": "r²SCAN, with Bader's analysis of the density", "program": "our DFT code", "known_error": "In our tests on over 100 crystals, our DFT code's and VASP's mean charges of an element differed by 0.01 e in the median, and by about 0.3 e at most, in perchlorates, where our DFT code's match a calculation with all the electrons."}, "notes": ["Sites are numbered by element in the order of the structure's list, and are given only where an element's atoms differ by 0.05 e or more.", "A Bader charge is not an oxidation state: in a salt it's usually smaller, and in an alloy it also counts how the atoms share the space.", "Our own script averages the atoms' charges, and gives any maximum of the density on a bond between two like atoms of a non-metal or metalloid to those atoms.", "The values leave out spin–orbit coupling.", "The remaining notes are on the crystal's structure and ground state.", "The gap in r²SCAN is typically 20 to 30% too narrow, by our tests."], "values": {"mean_charges_e": {"Ba": 1.66, "Te": 2.27, "O": -1.28}, "charges_of_unlike_sites_e": {"Te1": 2.31, "Te2": 2.22, "Te3": 2.31, "Te4": 2.25}, "mean_basin_volumes_Å3": {"Ba": 24.4, "Te": 20.9, "O": 16.3}}, "structure": {"cell": {"a": 7.948, "b": 9.518, "c": 10.079, "alpha": 97.93, "beta": 110.9, "gamma": 103.06}, "sites": [["Ba", "2i", 0.1416, 0.4089, 0.1767], ["Ba", "2i", 0.2839, 0.5432, 0.6269], ["Ba", "2i", 0.3097, 0.015, 0.1131], ["Te", "2i", 0.0497, 0.7596, 0.2829], ["Te", "2i", 0.0776, 0.8773, 0.7029], ["Te", "2i", 0.4391, 0.1935, 0.5387], ["Te", "2i", 0.4716, 0.3078, 0.943], ["O", "2i", 0.0039, 0.0573, 0.1535], ["O", "2i", 0.0581, 0.6771, 0.1082], ["O", "2i", 0.0657, 0.602, 0.3721], ["O", "2i", 0.1474, 0.2787, 0.4129], ["O", "2i", 0.2097, 0.7601, 0.8051], ["O", "2i", 0.264, 0.3518, 0.8104], ["O", "2i", 0.334, 0.8658, 0.3606], ["O", "2i", 0.4, 0.3156, 0.1], ["O", "2i", 0.405, 0.1023, 0.8787], ["O", "2i", 0.4612, 0.6075, 0.3608], ["O", "2i", 0.4817, 0.2069, 0.372]], "relaxed_in": "r²SCAN", "starting_structure": "a measured one from the Crystallography Open Database"}, "ground_state": {"method": "r²SCAN", "program": "our DFT code", "energy_above_hull_meV_per_atom": 0, "magnetic_order": "none"}, "run_times": {"this_property": ["Our DFT code, r²SCAN single point with Bader charges (36 atoms, 72 k-points): 40 s on 16 vCPUs (AMD EPYC)."]}}